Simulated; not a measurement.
{"formula": "Na2Ti6O13", "space_group": "C2/m", "property": "the gap's shift by zero-point motion and by warming, and its slope", "method": {"name": "the gap with temperature, starting from the crystal as relaxed in r²SCAN", "program": "VASP 6.6.1; our DFT code; the learned potential PET-OMAD; the learned potential PET-MAD", "settings": {"functional": "r2SCAN"}, "run_in": "r²SCAN", "in_general": "Second-order perturbation theory (Allen, Heine and Cardona, non-adiabatic) shifts the ground state's band edges by PBEsol's or r²SCAN's harmonic phonons, corrected for long polar waves. Thermal expansion comes from a learned potential, which relaxes the crystal itself, and its effect from the ground state's method. Anharmonicity, spin–orbit coupling and excitons are omitted. PBE's zero-point shifts mostly lie within 25% of measured ones (Miglio and others, 2020), and slopes are usually too gentle. A run that names no functional takes r²SCAN where the tool allows that for the crystal, and otherwise PBEsol. In our tests on 15 crystals, r²SCAN's zero-point shifts were 40% over measured ones at the median. PBEsol's shifts are ABINIT's or Quantum ESPRESSO 7.5's, with our own pseudopotentials. r²SCAN's are VASP's, from displaced supercells. Our scripts join the sums and work out α, the expansion, supercells' force constants and, outside ABINIT, the longest waves."}, "values": {"zero-point_shift_of_the_gap_with_r²SCAN's_phonons_in_meV": null, "shift_of_the_gap_at_300_K_from_the_static_crystal's_with_r²SCAN's_phonons_in_meV": null, "change_of_the_gap_with_temperature_near_300_K_with_r²SCAN's_phonons_in_meV/K": null, "change_of_the_gap_with_temperature_near_300_K_at_a_fixed_lattice_with_r²SCAN's_phonons_in_meV/K": null, "zero-point_shift_of_the_gap_at_a_fixed_lattice_with_r²SCAN's_phonons_in_meV": null, "shift_of_the_gap_at_300_K_at_a_fixed_lattice_with_r²SCAN's_phonons_in_meV": null, "band_gap_at_300_K_with_r²SCAN's_phonons_in_eV": null, "Fröhlich_coupling_α_of_the_more_strongly_coupled_carrier_with_r²SCAN's_phonons": null}, "structure": {"cell": {"a": 15.103, "b": 3.727, "c": 9.204, "beta": 98.97}, "sites": [["Na", "4i", 0.4618, 0, 0.2667], ["Ti", "4i", 0.1148, 0, 0.0956], ["Ti", "4i", 0.1655, 0, 0.4356], ["Ti", "4i", 0.227, 0, 0.7696], ["O", "2a", 0, 0, 0], ["O", "4i", 0.0699, 0, 0.2917], ["O", "4i", 0.1262, 0, 0.6141], ["O", "4i", 0.1625, 0, 0.9127], ["O", "4i", 0.2407, 0, 0.2464], ["O", "4i", 0.2974, 0, 0.571], ["O", "4i", 0.3557, 0, 0.8819]], "relaxed_in": "r²SCAN", "starting_structure": "a measured one from the Crystallography Open Database"}, "notes_on_the_results": {"notes": ["The gap with temperature, by the non-adiabatic theory of Allen, Heine and Cardona in VASP, with r²SCAN's electrons and harmonic phonons in the ground state's own cell: no result. In r²SCAN it has an imaginary phonon, of 7i meV, away from Γ, so there are no harmonic vibrations to average over. So soft a mode depends on the functional and the meshes, and needn't mean that the crystal distorts. That phonon's wave vector is (0, 0.333, 0), in the reciprocal axes of the printed cell."]}, "run_times": {"this_calculation": ["Our DFT code, r²SCAN single point (21 atoms, 48 k-points): 12 s on 4 vCPUs (AMD EPYC).", "Our DFT code, r²SCAN DFPT permittivity and Born charges with their ground state (21 atoms, 48 k-points, further k-points of its own for the field's response): 21 s on 16 vCPUs (AMD EPYC).", "The learned potential PET-OMAD, relaxation and elastic constants (21 atoms): 23 s on 16 vCPUs (AMD EPYC).", "The learned potential PET-MAD, relaxation, and quasi-harmonic phonons in supercells (21-atom unit cell): 3.5 min on 16 vCPUs (AMD EPYC)."]}}